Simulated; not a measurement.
{"formula": "Na2LaBiSe4", "space_group": "P2/m", "property": "Bader charges", "method": {"name": "r²SCAN+rVV10, with Bader's analysis of the density", "program": "our DFT code", "known_error": "In our tests on over 100 crystals, our DFT code's and VASP's mean charges of an element differed by 0.01 e in the median, and by about 0.3 e at most, in perchlorates, where our DFT code's match a calculation with all the electrons."}, "notes": ["Sites are numbered by element in the order of the structure's list, and are given only where an element's atoms differ by 0.05 e or more.", "A Bader charge is not an oxidation state: in a salt it's usually smaller, and in an alloy it also counts how the atoms share the space.", "Our own script averages the atoms' charges, and gives any maximum of the density on a bond between two like atoms of a non-metal or metalloid to those atoms.", "The values leave out spin–orbit coupling.", "The remaining notes are on the crystal's structure and ground state.", "Without spin–orbit coupling, the gap in r²SCAN+rVV10 of a compound of Pb, Bi or Po can be far wider than the real one, as it is in PbTe and Bi₂Te₃.", "With spin–orbit coupling a gap in r²SCAN+rVV10 is usually too narrow, so it needn't be nearer the real one than the gap without."], "structure": {"cell": {"a": 7.382, "b": 4.268, "c": 7.337, "beta": 109.63}, "sites": [["Na", "1a", 0, 0, 0], ["Na", "1e", 0.5, 0.5, 0], ["La", "1f", 0, 0.5, 0.5], ["Bi", "1g", 0.5, 0, 0.5], ["Se", "2m", 0.2526, 0, 0.743], ["Se", "2n", 0.2573, 0.5, 0.2573]], "relaxed_in": "r²SCAN+rVV10", "starting_structure": "a calculated one from the Alexandria database"}, "values": {"mean_charges_e": {"Na": 0.86, "La": 1.84, "Bi": 1.19, "Se": -1.19}, "charges_of_unlike_sites_e": {"Se1": -1.24, "Se2": -1.14}, "mean_basin_volumes_Å3": {"Na": 9.8, "La": 21.8, "Bi": 23.7, "Se": 38.2}}, "ground_state": {"method": "r²SCAN+rVV10", "program": "our DFT code", "energy_above_hull_meV_per_atom": 4, "magnetic_order": "none"}, "run_times": {"this_property": ["Our DFT code, r²SCAN+rVV10 single point with Bader charges (8 atoms, 168 k-points): 31 s on 4 vCPUs (Intel Xeon)."]}}